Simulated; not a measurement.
{"formula": "Sr3Au3Al2", "space_group": "Cmcm", "property": "optical response and colour of a metal", "method": {"name": "r²SCAN", "program": "dft", "known_error": "In our tests on 21 metals, its reflectance near 633 nm missed the measured one by 4 percentage points in the median, but by 19 to 28 in copper, TiN and AuAl₂, and in an earlier test by 38 in VN."}, "notes": ["The spectrum is that of independent particles, without local fields or spin–orbit coupling. The free electrons' damping isn't calculated, but taken as 0.1 eV. The transitions between bands are smeared by 0.1 eV, and their lifetimes, which would smooth peaks and dips, are left out.", "A reflectance is a flat surface's at normal incidence, and the colour is that of its mirror reflection in daylight. They and ε are means over polarisations. The film is free-standing and has that mean ε, and the sunlight is AM1.5G. The sphere is far smaller than the wavelength, and a value for a range is a mean over photon energy. The dip is the lowest clear local minimum from 390 to 750 nm, and its place is only rough.", "r²SCAN puts the filled d bands of Au too high, so any transitions from them begin too low, in a true metal by some tenths of an eV.", "The lowest plasmon is taken as the first energy at which ε₁ rises through zero with an ε₂ under 2, or under 5 if that zero is sharp. The strongest peak of energy loss can lie far higher. Over 8 eV ε₁ often grazes zero, so the plasmon can be many eV wide, and another zero could have counted. Its energy hasn't been tested against measurement."], "structure": {"cell": {"a": 4.605, "b": 11.757, "c": 15.242}, "sites": [["Sr", "4c", 0, 0.1278, 0.25], ["Sr", "8f", 0, 0.4213, 0.107], ["Au", "4c", 0, 0.8127, 0.25], ["Au", "8f", 0, 0.1282, 0.0423], ["Al", "8f", 0, 0.2846, 0.5872]], "relaxed_in": "r²SCAN", "starting_structure": "a calculated one from the Alexandria database"}, "values": {"unscreened_plasma_energy_of_free_electrons_eV": 2.59, "least_unscreened_plasma_energy_over_polarisations_eV": 1.71, "polarisation_of_plasmon_and_onset": "along a", "lowest_plasmon_eV": 8.65, "interband_onset_eV": null, "reflectance_percent": {"450 nm": 53, "550 nm": 58, "633 nm": 64, "650 nm": 64}, "permittivity_at_633_nm": {"ε1": -8.3, "ε2": 15}, "dip_in_reflectance": {"wavelength_nm": 460, "reflectance_percent": 52}, "interband_ε2": {"0.5 eV": 70, "0.75 eV": 41, "1 eV": 37, "1.25 eV": 28, "1.5 eV": 25, "2 eV": 14, "3 eV": 7.0, "5 eV": 5.1}, "plasmonic_quality_−ε1/ε2_at_633_nm": 0.57, "colour_CIELAB": {"L*": 81, "a*": 3, "b*": 5, "C*": 6}, "sunlight_absorbed_by_an_opaque_piece_percent": 38, "daylight_through_a_10_nm_film_percent": 35, "width_of_hyperbolic_range_eV": 0.0, "absorption_of_a_small_sphere_in_water_um2_per_um3": {"400 to 700 nm": 26, "700 to 1350 nm": 5.1}, "mean_interband_ε2_from_800_to_2500_nm": 37}, "ground_state": {"method": "r²SCAN", "program": "dft", "energy_above_hull_meV_per_atom": 32, "magnetic_order": "none"}, "notes_on_the_results": {"notes": ["The free electrons' plasma energy is 2.59 eV (3.2 along a, 1.7 along b and 2.7 along c). The plasmon is given for light polarised along a, where the crystal conducts best. That polarisation's ε₁ first rises through zero at 4.04 eV, but with an ε₂ of 3.7 that is too damped to count as a plasmon. With such a loss a zero counts only if its width is under a fifth of its energy, and this one's width is 2.22 eV. The lowest zero that is sharp, or has little loss, is the plasmon at 8.65 eV.", "Up to 8 eV, the mean ε₂ of the transitions between bands has a local peak of 5.0 at 5.0 eV. For light polarised along a, the ε₂ of the transitions between bands is already over 1 at 0.3 eV, the lowest energy that is looked at, so no onset is given. A clear window, in which it stays under 1 just above the plasmon, is looked for only where the plasmon lies under 5 eV.", "At 633 nm, by axis, ε is −7.4 + 14i along a, −5.4 + 19i along b and −12 + 11i along c. Depending on the polarisation, it reflects 61% along a, 59% along b and 71% along c, a contrast of 12 points.", "Between 0.5 and 5 eV, a small sphere of it in water absorbs with its most prominent peak at 3.55 eV, where its cross-section for each volume is 98 μm² per μm³ and ε is −2.9 + 3.0i for the polarisation that absorbs most. The sphere's plasmon needs ε₁ near −3.5 and a small ε₂.", "From 0.67 eV to 1.45 eV, ε₁ is negative for one polarisation and positive for another, and that is the widest of several such stretches. But to count as hyperbolic it has to be larger in size than ε₂ in both, and no such range is 0.05 eV wide. Within that stretch it comes nearest at 0.88 eV, where ε is −19 + 31i along a, 8.5 + 33i along b and −8.7 + 59i along c."]}, "run_times": {"this_property": ["r²SCAN single point with independent-particle optics (16 atoms, 180 k-points, 239 bands, k·p interpolation between the k-points): 87 s on 16 vCPUs (AMD EPYC)."]}}